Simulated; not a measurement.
{"formula": "C6H6O2S", "space_group": "P2_1/c", "property": "band gap", "method": {"name": "HSE06, without phonons or spin–orbit coupling, but for the values that name the coupling", "program": "dft", "known_error": ""}, "notes": ["Coordinates of k are in the reciprocal axes of the conventional cell."], "structure": {"cell": {"a": 5.329, "b": 8.504, "c": 13.486, "beta": 99.88}, "sites": [["C", "4e", 0.0661, 0.1331, 0.3066], ["C", "4e", 0.0756, 0.7164, 0.5335], ["C", "4e", 0.1269, 0.1819, 0.4797], ["C", "4e", 0.1353, 0.7321, 0.2117], ["C", "4e", 0.2204, 0.6877, 0.6315], ["C", "4e", 0.2941, 0.1435, 0.5755], ["H", "4e", 0.1453, 0.0677, 0.2503], ["H", "4e", 0.224, 0.1958, 0.639], ["H", "4e", 0.2312, 0.7527, 0.7885], ["H", "4e", 0.2863, 0.575, 0.4791], ["H", "4e", 0.3106, 0.0164, 0.5863], ["H", "4e", 0.4859, 0.1884, 0.5742], ["O", "4e", 0.1398, 0.6437, 0.4531], ["O", "4e", 0.1921, 0.1061, 0.3996], ["S", "4e", 0.4707, 0.5642, 0.6459]], "relaxed_in": "r²SCAN+rVV10", "starting_structure": "a measured one from the Crystallography Open Database"}, "values": {"band_gap_eV": 3.06, "gap_type": "indirect", "valence_top_at": "zone-boundary point k = (0.5, 0.5, −0.5)", "conduction_bottom_at": "zone-boundary point k = (0.5, 0, 0)", "least_direct_gap_eV": 3.1, "least_direct_gap_at": "zone-boundary point k = (0.5, 0, 0)", "band_gap_with_spin_orbit_eV": 3.06}, "ground_state": {"method": "r²SCAN+rVV10", "program": "dft", "energy_above_hull_meV_per_atom": 239, "band_gap_eV": 2.3, "magnetic_order": "none"}, "notes_on_the_results": {"notes": ["Spin–orbit coupling doesn't change the gap in r²SCAN on this structure, and so is taken not to change HSE06's."]}, "run_times": {"this_property": ["HSE06 single point with band energies (60 atoms, 20 k-points, bands at 7 k-points): 28 s on 32 vCPUs (AMD EPYC).", "r²SCAN single point, 2 runs (60 atoms): 5 s (20 k-points) and 12 s (72 k-points) on 16 vCPUs (AMD EPYC).", "r²SCAN single point with band energies, 3 runs (60 atoms, 20 k-points): from 9 s (bands at 10 k-points) to 20 s (bands at 15 k-points) on 16 vCPUs, summing to 48 s.", "r²SCAN+SOC single point with band energies (60 atoms, 20 k-points, with a search for the band edges over many further k-points): 18 s on 16 vCPUs (AMD EPYC).", "Together these used 37 vCPU-minutes.", "Of these, the runs added for a study of the band edges with spin–orbit coupling (methods run: r²SCAN, r²SCAN+SOC) used 22 vCPU-minutes.", "A calculation may also rest on runs that weren't added for it."]}}